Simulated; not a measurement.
{"series": "XPS shifts: single H atoms in oxygen vacancies in amorphous In–Ga–Zn oxides with Ga:Zn = 1:3", "what_changes": "In's share of the cations, and the rate of cooling where the members' names differ in it", "about": "These values are gathered from the members' own records, and the series may have further members that aren't given here. A pair of members is compared in the methods that have both. The methods disagree on it if two put it in opposite orders, each by more than any stated margin, and it's otherwise too close to tell if one is within that margin. Signs are counted likewise. A percentage is null where the mean size is within the margin. Agreement between methods doesn't show that they're right.", "quantities": [{"quantity": "the mean over a film of the Ga 2p shift of a metal with a share of the trapped electrons at charge −1 (with two electrons trapped on metals), with the hole, in eV", "methods_and_checks": ["Plane-wave PAW DFT in VASP 6.6.1, with the potentials In_d, Ga_d_GW, Zn, O and H, at 450 eV, in a periodic amorphous cell of about 72 metal atoms, made self-consistent at the one k-point (¼, ¼, ¼). Each run begins with a rough one in PBEsol, which in a charged cell gives a BRMIX warning, as it starts from neutral atoms. Every run is a single point at a structure that r²SCAN relaxed in our DFT code, in a cell that a learned potential had quenched. A defect's structure is a minimum from a search about one site. It needn't be the lowest there, nor its charge the stable one. The cell has one defect for about 100 O, and a uniform background cancels any charge. Its O are matched to the perfect film's by the least movement, which also names any vacant site, and a distance from the defect is from the nearest of that site and its H. r²SCAN and LAK are meta-GGAs, and HSE06 is a screened hybrid. A shift is a core electron's binding energy, as XPS sees it, less its element's mean in the perfect cell. An initial-state shift has no hole, and is that of the depth of r²SCAN's 1s level, for the metals too. A shift with the hole comes from the cost in total energy of taking an electron from one atom's O 1s, In 3d, Ga 2p or Zn 2p shell and out of the cell, while the valence electrons relax, without spin, and the atoms and the other core electrons are held. That cost less the 1s level's depth is set against its mean over eight O, or two atoms of that metal, drawn at random from the perfect cell, and the difference is added to the initial-state shift. A defect's cell is aligned with the perfect one on the levels of the half of the atoms that lie furthest from the defect. The atoms described are any hydroxyl's O, the nearest metal to any H on metal and, where electrons are trapped, the nearby metal or pair of metals whose spheres gain most s electrons in r²SCAN. Beside an H, those must also match the metals that hold the electrons in our DFT code. If that leaves no O or no metal, the most changed one is added, which is that within 4 Å whose 1s level the defect moves most, up or down. In, Ga and Zn count as bonded to O within 2.65, 2.35 and 2.5 Å, and to H within 2.45, 2.2 and 2.25, and H to O within 1.3. An initial-state shift can have the wrong sign beside a defect: in our first 450 or so defects, r²SCAN's hole added 0.4 to 1.0 eV at a hydroxyl, and took 0.3 to 1.0 eV from a metal with trapped electrons, 0.2 ± 0.1 from a hydride's metal and 0.1 ± 0.2 from an O beside a vacancy. Beside a charged defect that was alone, with no free carriers, the shifts would be roughly 0.2 eV higher for each positive charge and lower for each negative one, which can be 100% of them, and that isn't added. The few drawn atoms leave the zero of the shifts with a hole unsure by about 0.04 eV, or 8% of a shift of 0.5 eV. In five defects' cells, a cutoff of 600 eV or four k-points moved r²SCAN's shifts by at most 0.01 eV, or 2% of their mean size. Between gases, such shifts were within about 5% of those of PySCF with all electrons, though each metal had only two or three gases. No larger cell was tried, and no second code has repeated a film. Against hydroxyls' measured O 1s shifts in eight crystalline hydroxides and oxyhydroxides, r²SCAN's were 14% (0.16 eV) off on average, mostly too small, which passes our bar of 25%. LAK's and HSE06's were 12% off. In amorphous InGaZnO₄, ZnGa₂O₄ and ZnAl₂O₄, seven separations of O 1s from a metal's line, less the same in that metal's own oxide, were 92% (0.23 eV) off in r²SCAN, which misses that bar, though the sources themselves scatter by 0.1 to 0.3 eV. The shifts of metal–metal bonds in GaSe and InSe had the right sign and were 33% too small, but are too few for a test. No shift at a vacancy or a hydride was checked. Sites with no such form, which can be most of them, give no value. Two sites that lead to one form count once, and a quantity is over those that have it in all its methods. The methods share their atoms, so they can agree on a difference that is only the sample's scatter."], "members": [{"member": "In:Ga:Zn = 2:1:3, cooled at 10 K/ps", "note": "Over 6 values, with a standard error of about 0.11. In 1, the form leaves a lasting rearrangement of the film. In 5, the form lies over another that a wider search found at its site. In 6, the form is of a sort that in HSE06 is almost never as stable as charge +1, except in Ga-rich films with no In. In 4, the form is shallow in r²SCAN, and may ionise in a larger cell.", "r²SCAN": -0.6, "LAK": -0.66, "HSE06": -0.66}, {"member": "In:Ga:Zn = 5:1:3, cooled at 10 K/ps", "note": "Over 4 values, with a standard error of about 0.15. In 3, the form is shallow in r²SCAN, and may ionise in a larger cell. In 2, the form lies over another that a wider search found at its site. In 4, the form is of a sort that in HSE06 is almost never as stable as charge +1, except in Ga-rich films with no In.", "r²SCAN": -0.39, "LAK": -0.41, "HSE06": -0.41}], "agreement": {"margin": 0.21, "all methods": {"on_each_member's_sign": {"agree": 2, "disagree": 0}, "on_each_pair's_order": {"agree": 0, "disagree": 0, "too_close_to_tell": 1}}, "LAK against r²SCAN": {"on_each_member's_sign": {"agree": 2, "disagree": 0}, "on_each_pair's_order": {"agree": 0, "disagree": 0, "too_close_to_tell": 1}, "mean_difference": -0.04, "mean_absolute_difference_as_percent_of_the_mean_size": 8.1, "mean_absolute_difference_in_changes_between_members_as_percent_of_their_mean_size": null}, "HSE06 against r²SCAN": {"on_each_member's_sign": {"agree": 2, "disagree": 0}, "on_each_pair's_order": {"agree": 0, "disagree": 0, "too_close_to_tell": 1}, "mean_difference": -0.04, "mean_absolute_difference_as_percent_of_the_mean_size": 8.1, "mean_absolute_difference_in_changes_between_members_as_percent_of_their_mean_size": null}}}, {"quantity": "the mean over a film of the Ga 2p shift of the nearest metal to an H on metal at charge +1, with the hole, in eV", "methods_and_checks": ["Plane-wave PAW DFT in VASP 6.6.1, with the potentials In_d, Ga_d_GW, Zn, O and H, at 450 eV, in a periodic amorphous cell of about 72 metal atoms, made self-consistent at the one k-point (¼, ¼, ¼). Each run begins with a rough one in PBEsol, which in a charged cell gives a BRMIX warning, as it starts from neutral atoms. Every run is a single point at a structure that r²SCAN relaxed in our DFT code, in a cell that a learned potential had quenched. A defect's structure is a minimum from a search about one site. It needn't be the lowest there, nor its charge the stable one. The cell has one defect for about 100 O, and a uniform background cancels any charge. Its O are matched to the perfect film's by the least movement, which also names any vacant site, and a distance from the defect is from the nearest of that site and its H. r²SCAN and LAK are meta-GGAs, and HSE06 is a screened hybrid. A shift is a core electron's binding energy, as XPS sees it, less its element's mean in the perfect cell. An initial-state shift has no hole, and is that of the depth of r²SCAN's 1s level, for the metals too. A shift with the hole comes from the cost in total energy of taking an electron from one atom's O 1s, In 3d, Ga 2p or Zn 2p shell and out of the cell, while the valence electrons relax, without spin, and the atoms and the other core electrons are held. That cost less the 1s level's depth is set against its mean over eight O, or two atoms of that metal, drawn at random from the perfect cell, and the difference is added to the initial-state shift. A defect's cell is aligned with the perfect one on the levels of the half of the atoms that lie furthest from the defect. The atoms described are any hydroxyl's O, the nearest metal to any H on metal and, where electrons are trapped, the nearby metal or pair of metals whose spheres gain most s electrons in r²SCAN. Beside an H, those must also match the metals that hold the electrons in our DFT code. If that leaves no O or no metal, the most changed one is added, which is that within 4 Å whose 1s level the defect moves most, up or down. In, Ga and Zn count as bonded to O within 2.65, 2.35 and 2.5 Å, and to H within 2.45, 2.2 and 2.25, and H to O within 1.3. An initial-state shift can have the wrong sign beside a defect: in our first 450 or so defects, r²SCAN's hole added 0.4 to 1.0 eV at a hydroxyl, and took 0.3 to 1.0 eV from a metal with trapped electrons, 0.2 ± 0.1 from a hydride's metal and 0.1 ± 0.2 from an O beside a vacancy. Beside a charged defect that was alone, with no free carriers, the shifts would be roughly 0.2 eV higher for each positive charge and lower for each negative one, which can be 100% of them, and that isn't added. The few drawn atoms leave the zero of the shifts with a hole unsure by about 0.04 eV, or 8% of a shift of 0.5 eV. In five defects' cells, a cutoff of 600 eV or four k-points moved r²SCAN's shifts by at most 0.01 eV, or 2% of their mean size. Between gases, such shifts were within about 5% of those of PySCF with all electrons, though each metal had only two or three gases. No larger cell was tried, and no second code has repeated a film. Against hydroxyls' measured O 1s shifts in eight crystalline hydroxides and oxyhydroxides, r²SCAN's were 14% (0.16 eV) off on average, mostly too small, which passes our bar of 25%. LAK's and HSE06's were 12% off. In amorphous InGaZnO₄, ZnGa₂O₄ and ZnAl₂O₄, seven separations of O 1s from a metal's line, less the same in that metal's own oxide, were 92% (0.23 eV) off in r²SCAN, which misses that bar, though the sources themselves scatter by 0.1 to 0.3 eV. The shifts of metal–metal bonds in GaSe and InSe had the right sign and were 33% too small, but are too few for a test. No shift at a vacancy or a hydride was checked. Sites with no such form, which can be most of them, give no value. Two sites that lead to one form count once, and a quantity is over those that have it in all its methods. The methods share their atoms, so they can agree on a difference that is only the sample's scatter."], "members": [{"member": "In:Ga:Zn = 2:1:3, cooled at 10 K/ps", "note": "Over 4 values, with a standard error of about 0.06.", "r²SCAN": 0.22, "LAK": 0.23, "HSE06": 0.23}, {"member": "In:Ga:Zn = 5:1:3, cooled at 10 K/ps", "note": "Over 5 values, with a standard error of about 0.11.", "r²SCAN": 0.4, "LAK": 0.41, "HSE06": 0.43}], "agreement": {"margin": 0.15, "all methods": {"on_each_member's_sign": {"agree": 2, "disagree": 0}, "on_each_pair's_order": {"agree": 1, "disagree": 0}}, "LAK against r²SCAN": {"on_each_member's_sign": {"agree": 2, "disagree": 0}, "on_each_pair's_order": {"agree": 1, "disagree": 0}, "mean_difference": 0.01, "mean_absolute_difference_as_percent_of_the_mean_size": 3.2, "mean_absolute_difference_in_changes_between_members_as_percent_of_their_mean_size": 0.0}, "HSE06 against r²SCAN": {"on_each_member's_sign": {"agree": 2, "disagree": 0}, "on_each_pair's_order": {"agree": 1, "disagree": 0}, "mean_difference": 0.02, "mean_absolute_difference_as_percent_of_the_mean_size": 6.5, "mean_absolute_difference_in_changes_between_members_as_percent_of_their_mean_size": 11.1}}}, {"quantity": "the mean over a film of the In 3d shift of a metal with a share of the trapped electrons at charge −1 (with two electrons trapped on metals), with the hole, in eV", "methods_and_checks": ["Plane-wave PAW DFT in VASP 6.6.1, with the potentials In_d, Ga_d_GW, Zn, O and H, at 450 eV, in a periodic amorphous cell of about 72 metal atoms, made self-consistent at the one k-point (¼, ¼, ¼). Each run begins with a rough one in PBEsol, which in a charged cell gives a BRMIX warning, as it starts from neutral atoms. Every run is a single point at a structure that r²SCAN relaxed in our DFT code, in a cell that a learned potential had quenched. A defect's structure is a minimum from a search about one site. It needn't be the lowest there, nor its charge the stable one. The cell has one defect for about 100 O, and a uniform background cancels any charge. Its O are matched to the perfect film's by the least movement, which also names any vacant site, and a distance from the defect is from the nearest of that site and its H. r²SCAN and LAK are meta-GGAs, and HSE06 is a screened hybrid. A shift is a core electron's binding energy, as XPS sees it, less its element's mean in the perfect cell. An initial-state shift has no hole, and is that of the depth of r²SCAN's 1s level, for the metals too. A shift with the hole comes from the cost in total energy of taking an electron from one atom's O 1s, In 3d, Ga 2p or Zn 2p shell and out of the cell, while the valence electrons relax, without spin, and the atoms and the other core electrons are held. That cost less the 1s level's depth is set against its mean over eight O, or two atoms of that metal, drawn at random from the perfect cell, and the difference is added to the initial-state shift. A defect's cell is aligned with the perfect one on the levels of the half of the atoms that lie furthest from the defect. The atoms described are any hydroxyl's O, the nearest metal to any H on metal and, where electrons are trapped, the nearby metal or pair of metals whose spheres gain most s electrons in r²SCAN. Beside an H, those must also match the metals that hold the electrons in our DFT code. If that leaves no O or no metal, the most changed one is added, which is that within 4 Å whose 1s level the defect moves most, up or down. In, Ga and Zn count as bonded to O within 2.65, 2.35 and 2.5 Å, and to H within 2.45, 2.2 and 2.25, and H to O within 1.3. An initial-state shift can have the wrong sign beside a defect: in our first 450 or so defects, r²SCAN's hole added 0.4 to 1.0 eV at a hydroxyl, and took 0.3 to 1.0 eV from a metal with trapped electrons, 0.2 ± 0.1 from a hydride's metal and 0.1 ± 0.2 from an O beside a vacancy. Beside a charged defect that was alone, with no free carriers, the shifts would be roughly 0.2 eV higher for each positive charge and lower for each negative one, which can be 100% of them, and that isn't added. The few drawn atoms leave the zero of the shifts with a hole unsure by about 0.04 eV, or 8% of a shift of 0.5 eV. In five defects' cells, a cutoff of 600 eV or four k-points moved r²SCAN's shifts by at most 0.01 eV, or 2% of their mean size. Between gases, such shifts were within about 5% of those of PySCF with all electrons, though each metal had only two or three gases. No larger cell was tried, and no second code has repeated a film. Against hydroxyls' measured O 1s shifts in eight crystalline hydroxides and oxyhydroxides, r²SCAN's were 14% (0.16 eV) off on average, mostly too small, which passes our bar of 25%. LAK's and HSE06's were 12% off. In amorphous InGaZnO₄, ZnGa₂O₄ and ZnAl₂O₄, seven separations of O 1s from a metal's line, less the same in that metal's own oxide, were 92% (0.23 eV) off in r²SCAN, which misses that bar, though the sources themselves scatter by 0.1 to 0.3 eV. The shifts of metal–metal bonds in GaSe and InSe had the right sign and were 33% too small, but are too few for a test. No shift at a vacancy or a hydride was checked. Sites with no such form, which can be most of them, give no value. Two sites that lead to one form count once, and a quantity is over those that have it in all its methods. The methods share their atoms, so they can agree on a difference that is only the sample's scatter."], "members": [{"member": "In:Ga:Zn = 2:1:3, cooled at 10 K/ps", "note": "Over 27 values, with a standard error of about 0.06. In 9, the form leaves a lasting rearrangement of the film. In 8, the form lies over another that a wider search found at its site. In 27, the form is of a sort that in HSE06 is almost never as stable as charge +1, except in Ga-rich films with no In. In 19, the form is shallow in r²SCAN, and may ionise in a larger cell. In 5, the form relaxes to another structure in HSE06.", "r²SCAN": -0.4, "LAK": -0.42, "HSE06": -0.46}, {"member": "In:Ga:Zn = 5:1:3, cooled at 10 K/ps", "note": "Over 30 values, with a standard error of about 0.04. In 25, the form is shallow in r²SCAN, and may ionise in a larger cell. In 23, the form lies over another that a wider search found at its site. In 30, the form is of a sort that in HSE06 is almost never as stable as charge +1, except in Ga-rich films with no In.", "r²SCAN": -0.35, "LAK": -0.36, "HSE06": -0.39}], "agreement": {"margin": 0.08, "all methods": {"on_each_member's_sign": {"agree": 2, "disagree": 0}, "on_each_pair's_order": {"agree": 0, "disagree": 0, "too_close_to_tell": 1}}, "LAK against r²SCAN": {"on_each_member's_sign": {"agree": 2, "disagree": 0}, "on_each_pair's_order": {"agree": 0, "disagree": 0, "too_close_to_tell": 1}, "mean_difference": -0.015, "mean_absolute_difference_as_percent_of_the_mean_size": 4.0, "mean_absolute_difference_in_changes_between_members_as_percent_of_their_mean_size": null}, "HSE06 against r²SCAN": {"on_each_member's_sign": {"agree": 2, "disagree": 0}, "on_each_pair's_order": {"agree": 0, "disagree": 0, "too_close_to_tell": 1}, "mean_difference": -0.05, "mean_absolute_difference_as_percent_of_the_mean_size": 13.3, "mean_absolute_difference_in_changes_between_members_as_percent_of_their_mean_size": null}}}, {"quantity": "the mean over a film of the In 3d shift of the nearest metal to an H on metal at charge +1, with the hole, in eV", "methods_and_checks": ["Plane-wave PAW DFT in VASP 6.6.1, with the potentials In_d, Ga_d_GW, Zn, O and H, at 450 eV, in a periodic amorphous cell of about 72 metal atoms, made self-consistent at the one k-point (¼, ¼, ¼). Each run begins with a rough one in PBEsol, which in a charged cell gives a BRMIX warning, as it starts from neutral atoms. Every run is a single point at a structure that r²SCAN relaxed in our DFT code, in a cell that a learned potential had quenched. A defect's structure is a minimum from a search about one site. It needn't be the lowest there, nor its charge the stable one. The cell has one defect for about 100 O, and a uniform background cancels any charge. Its O are matched to the perfect film's by the least movement, which also names any vacant site, and a distance from the defect is from the nearest of that site and its H. r²SCAN and LAK are meta-GGAs, and HSE06 is a screened hybrid. A shift is a core electron's binding energy, as XPS sees it, less its element's mean in the perfect cell. An initial-state shift has no hole, and is that of the depth of r²SCAN's 1s level, for the metals too. A shift with the hole comes from the cost in total energy of taking an electron from one atom's O 1s, In 3d, Ga 2p or Zn 2p shell and out of the cell, while the valence electrons relax, without spin, and the atoms and the other core electrons are held. That cost less the 1s level's depth is set against its mean over eight O, or two atoms of that metal, drawn at random from the perfect cell, and the difference is added to the initial-state shift. A defect's cell is aligned with the perfect one on the levels of the half of the atoms that lie furthest from the defect. The atoms described are any hydroxyl's O, the nearest metal to any H on metal and, where electrons are trapped, the nearby metal or pair of metals whose spheres gain most s electrons in r²SCAN. Beside an H, those must also match the metals that hold the electrons in our DFT code. If that leaves no O or no metal, the most changed one is added, which is that within 4 Å whose 1s level the defect moves most, up or down. In, Ga and Zn count as bonded to O within 2.65, 2.35 and 2.5 Å, and to H within 2.45, 2.2 and 2.25, and H to O within 1.3. An initial-state shift can have the wrong sign beside a defect: in our first 450 or so defects, r²SCAN's hole added 0.4 to 1.0 eV at a hydroxyl, and took 0.3 to 1.0 eV from a metal with trapped electrons, 0.2 ± 0.1 from a hydride's metal and 0.1 ± 0.2 from an O beside a vacancy. Beside a charged defect that was alone, with no free carriers, the shifts would be roughly 0.2 eV higher for each positive charge and lower for each negative one, which can be 100% of them, and that isn't added. The few drawn atoms leave the zero of the shifts with a hole unsure by about 0.04 eV, or 8% of a shift of 0.5 eV. In five defects' cells, a cutoff of 600 eV or four k-points moved r²SCAN's shifts by at most 0.01 eV, or 2% of their mean size. Between gases, such shifts were within about 5% of those of PySCF with all electrons, though each metal had only two or three gases. No larger cell was tried, and no second code has repeated a film. Against hydroxyls' measured O 1s shifts in eight crystalline hydroxides and oxyhydroxides, r²SCAN's were 14% (0.16 eV) off on average, mostly too small, which passes our bar of 25%. LAK's and HSE06's were 12% off. In amorphous InGaZnO₄, ZnGa₂O₄ and ZnAl₂O₄, seven separations of O 1s from a metal's line, less the same in that metal's own oxide, were 92% (0.23 eV) off in r²SCAN, which misses that bar, though the sources themselves scatter by 0.1 to 0.3 eV. The shifts of metal–metal bonds in GaSe and InSe had the right sign and were 33% too small, but are too few for a test. No shift at a vacancy or a hydride was checked. Sites with no such form, which can be most of them, give no value. Two sites that lead to one form count once, and a quantity is over those that have it in all its methods. The methods share their atoms, so they can agree on a difference that is only the sample's scatter."], "members": [{"member": "In:Ga:Zn = 2:1:3, cooled at 10 K/ps", "note": "Over 7 values, with a standard error of about 0.10. In 1, the form leaves a lasting rearrangement of the film.", "r²SCAN": 0.18, "LAK": 0.19, "HSE06": 0.19}, {"member": "In:Ga:Zn = 5:1:3, cooled at 10 K/ps", "note": "Over 7 values, with a standard error of about 0.11. In 2, the form relaxes to another structure in HSE06. In 1, the form leaves a lasting rearrangement of the film.", "r²SCAN": 0.24, "LAK": 0.26, "HSE06": 0.26}], "agreement": {"margin": 0.15, "all methods": {"on_each_member's_sign": {"agree": 2, "disagree": 0}, "on_each_pair's_order": {"agree": 0, "disagree": 0, "too_close_to_tell": 1}}, "LAK against r²SCAN": {"on_each_member's_sign": {"agree": 2, "disagree": 0}, "on_each_pair's_order": {"agree": 0, "disagree": 0, "too_close_to_tell": 1}, "mean_difference": 0.015, "mean_absolute_difference_as_percent_of_the_mean_size": 7.1, "mean_absolute_difference_in_changes_between_members_as_percent_of_their_mean_size": null}, "HSE06 against r²SCAN": {"on_each_member's_sign": {"agree": 2, "disagree": 0}, "on_each_pair's_order": {"agree": 0, "disagree": 0, "too_close_to_tell": 1}, "mean_difference": 0.015, "mean_absolute_difference_as_percent_of_the_mean_size": 7.1, "mean_absolute_difference_in_changes_between_members_as_percent_of_their_mean_size": null}}}, {"quantity": "the mean over a film of the In 3d shift of the nearest metal to an H on metal at charge −1 (with two electrons trapped on metals), with the hole, in eV", "methods_and_checks": ["Plane-wave PAW DFT in VASP 6.6.1, with the potentials In_d, Ga_d_GW, Zn, O and H, at 450 eV, in a periodic amorphous cell of about 72 metal atoms, made self-consistent at the one k-point (¼, ¼, ¼). Each run begins with a rough one in PBEsol, which in a charged cell gives a BRMIX warning, as it starts from neutral atoms. Every run is a single point at a structure that r²SCAN relaxed in our DFT code, in a cell that a learned potential had quenched. A defect's structure is a minimum from a search about one site. It needn't be the lowest there, nor its charge the stable one. The cell has one defect for about 100 O, and a uniform background cancels any charge. Its O are matched to the perfect film's by the least movement, which also names any vacant site, and a distance from the defect is from the nearest of that site and its H. r²SCAN and LAK are meta-GGAs, and HSE06 is a screened hybrid. A shift is a core electron's binding energy, as XPS sees it, less its element's mean in the perfect cell. An initial-state shift has no hole, and is that of the depth of r²SCAN's 1s level, for the metals too. A shift with the hole comes from the cost in total energy of taking an electron from one atom's O 1s, In 3d, Ga 2p or Zn 2p shell and out of the cell, while the valence electrons relax, without spin, and the atoms and the other core electrons are held. That cost less the 1s level's depth is set against its mean over eight O, or two atoms of that metal, drawn at random from the perfect cell, and the difference is added to the initial-state shift. A defect's cell is aligned with the perfect one on the levels of the half of the atoms that lie furthest from the defect. The atoms described are any hydroxyl's O, the nearest metal to any H on metal and, where electrons are trapped, the nearby metal or pair of metals whose spheres gain most s electrons in r²SCAN. Beside an H, those must also match the metals that hold the electrons in our DFT code. If that leaves no O or no metal, the most changed one is added, which is that within 4 Å whose 1s level the defect moves most, up or down. In, Ga and Zn count as bonded to O within 2.65, 2.35 and 2.5 Å, and to H within 2.45, 2.2 and 2.25, and H to O within 1.3. An initial-state shift can have the wrong sign beside a defect: in our first 450 or so defects, r²SCAN's hole added 0.4 to 1.0 eV at a hydroxyl, and took 0.3 to 1.0 eV from a metal with trapped electrons, 0.2 ± 0.1 from a hydride's metal and 0.1 ± 0.2 from an O beside a vacancy. Beside a charged defect that was alone, with no free carriers, the shifts would be roughly 0.2 eV higher for each positive charge and lower for each negative one, which can be 100% of them, and that isn't added. The few drawn atoms leave the zero of the shifts with a hole unsure by about 0.04 eV, or 8% of a shift of 0.5 eV. In five defects' cells, a cutoff of 600 eV or four k-points moved r²SCAN's shifts by at most 0.01 eV, or 2% of their mean size. Between gases, such shifts were within about 5% of those of PySCF with all electrons, though each metal had only two or three gases. No larger cell was tried, and no second code has repeated a film. Against hydroxyls' measured O 1s shifts in eight crystalline hydroxides and oxyhydroxides, r²SCAN's were 14% (0.16 eV) off on average, mostly too small, which passes our bar of 25%. LAK's and HSE06's were 12% off. In amorphous InGaZnO₄, ZnGa₂O₄ and ZnAl₂O₄, seven separations of O 1s from a metal's line, less the same in that metal's own oxide, were 92% (0.23 eV) off in r²SCAN, which misses that bar, though the sources themselves scatter by 0.1 to 0.3 eV. The shifts of metal–metal bonds in GaSe and InSe had the right sign and were 33% too small, but are too few for a test. No shift at a vacancy or a hydride was checked. Sites with no such form, which can be most of them, give no value. Two sites that lead to one form count once, and a quantity is over those that have it in all its methods. The methods share their atoms, so they can agree on a difference that is only the sample's scatter."], "members": [{"member": "In:Ga:Zn = 2:1:3, cooled at 10 K/ps", "note": "Over 8 values, with a standard error of about 0.14. In 6, the form is shallow in r²SCAN, and may ionise in a larger cell. In 8, the form is of a sort that in HSE06 is almost never as stable as charge +1, except in Ga-rich films with no In. In 1, the form relaxes to another structure in HSE06. In 2, the form leaves a lasting rearrangement of the film. In 4, the form lies over another that a wider search found at its site.", "r²SCAN": -0.15, "LAK": -0.16, "HSE06": -0.17}, {"member": "In:Ga:Zn = 5:1:3, cooled at 10 K/ps", "note": "Over 5 values, with a standard error of about 0.10. In 4, the form is shallow in r²SCAN, and may ionise in a larger cell. In 5, the form is of a sort that in HSE06 is almost never as stable as charge +1, except in Ga-rich films with no In. In 2, the form lies over another that a wider search found at its site.", "r²SCAN": -0.16, "LAK": -0.18, "HSE06": -0.18}], "agreement": {"margin": 0.2, "all methods": {"on_each_member's_sign": {"agree": 0, "disagree": 0, "too_close_to_tell": 2}, "on_each_pair's_order": {"agree": 0, "disagree": 0, "too_close_to_tell": 1}}, "LAK against r²SCAN": {"on_each_member's_sign": {"agree": 0, "disagree": 0, "too_close_to_tell": 2}, "on_each_pair's_order": {"agree": 0, "disagree": 0, "too_close_to_tell": 1}, "mean_difference": -0.015, "mean_absolute_difference_as_percent_of_the_mean_size": null, "mean_absolute_difference_in_changes_between_members_as_percent_of_their_mean_size": null}, "HSE06 against r²SCAN": {"on_each_member's_sign": {"agree": 0, "disagree": 0, "too_close_to_tell": 2}, "on_each_pair's_order": {"agree": 0, "disagree": 0, "too_close_to_tell": 1}, "mean_difference": -0.02, "mean_absolute_difference_as_percent_of_the_mean_size": null, "mean_absolute_difference_in_changes_between_members_as_percent_of_their_mean_size": null}}}, {"quantity": "the mean over a film of the O 1s shift of the most changed O within 4 Å at charge +1, with the hole, in eV", "methods_and_checks": ["Plane-wave PAW DFT in VASP 6.6.1, with the potentials In_d, Ga_d_GW, Zn, O and H, at 450 eV, in a periodic amorphous cell of about 72 metal atoms, made self-consistent at the one k-point (¼, ¼, ¼). Each run begins with a rough one in PBEsol, which in a charged cell gives a BRMIX warning, as it starts from neutral atoms. Every run is a single point at a structure that r²SCAN relaxed in our DFT code, in a cell that a learned potential had quenched. A defect's structure is a minimum from a search about one site. It needn't be the lowest there, nor its charge the stable one. The cell has one defect for about 100 O, and a uniform background cancels any charge. Its O are matched to the perfect film's by the least movement, which also names any vacant site, and a distance from the defect is from the nearest of that site and its H. r²SCAN and LAK are meta-GGAs, and HSE06 is a screened hybrid. A shift is a core electron's binding energy, as XPS sees it, less its element's mean in the perfect cell. An initial-state shift has no hole, and is that of the depth of r²SCAN's 1s level, for the metals too. A shift with the hole comes from the cost in total energy of taking an electron from one atom's O 1s, In 3d, Ga 2p or Zn 2p shell and out of the cell, while the valence electrons relax, without spin, and the atoms and the other core electrons are held. That cost less the 1s level's depth is set against its mean over eight O, or two atoms of that metal, drawn at random from the perfect cell, and the difference is added to the initial-state shift. A defect's cell is aligned with the perfect one on the levels of the half of the atoms that lie furthest from the defect. The atoms described are any hydroxyl's O, the nearest metal to any H on metal and, where electrons are trapped, the nearby metal or pair of metals whose spheres gain most s electrons in r²SCAN. Beside an H, those must also match the metals that hold the electrons in our DFT code. If that leaves no O or no metal, the most changed one is added, which is that within 4 Å whose 1s level the defect moves most, up or down. In, Ga and Zn count as bonded to O within 2.65, 2.35 and 2.5 Å, and to H within 2.45, 2.2 and 2.25, and H to O within 1.3. An initial-state shift can have the wrong sign beside a defect: in our first 450 or so defects, r²SCAN's hole added 0.4 to 1.0 eV at a hydroxyl, and took 0.3 to 1.0 eV from a metal with trapped electrons, 0.2 ± 0.1 from a hydride's metal and 0.1 ± 0.2 from an O beside a vacancy. Beside a charged defect that was alone, with no free carriers, the shifts would be roughly 0.2 eV higher for each positive charge and lower for each negative one, which can be 100% of them, and that isn't added. The few drawn atoms leave the zero of the shifts with a hole unsure by about 0.04 eV, or 8% of a shift of 0.5 eV. In five defects' cells, a cutoff of 600 eV or four k-points moved r²SCAN's shifts by at most 0.01 eV, or 2% of their mean size. Between gases, such shifts were within about 5% of those of PySCF with all electrons, though each metal had only two or three gases. No larger cell was tried, and no second code has repeated a film. Against hydroxyls' measured O 1s shifts in eight crystalline hydroxides and oxyhydroxides, r²SCAN's were 14% (0.16 eV) off on average, mostly too small, which passes our bar of 25%. LAK's and HSE06's were 12% off. In amorphous InGaZnO₄, ZnGa₂O₄ and ZnAl₂O₄, seven separations of O 1s from a metal's line, less the same in that metal's own oxide, were 92% (0.23 eV) off in r²SCAN, which misses that bar, though the sources themselves scatter by 0.1 to 0.3 eV. The shifts of metal–metal bonds in GaSe and InSe had the right sign and were 33% too small, but are too few for a test. No shift at a vacancy or a hydride was checked. Sites with no such form, which can be most of them, give no value. Two sites that lead to one form count once, and a quantity is over those that have it in all its methods. The methods share their atoms, so they can agree on a difference that is only the sample's scatter."], "members": [{"member": "In:Ga:Zn = 2:1:3, cooled at 10 K/ps", "note": "Over 21 values, with a standard error of about 0.09. In 2, the form leaves a lasting rearrangement of the film.", "r²SCAN": 0.1, "LAK": 0.1, "HSE06": 0.11}, {"member": "In:Ga:Zn = 5:1:3, cooled at 10 K/ps", "note": "Over 18 values, with a standard error of about 0.09. In 2, the form relaxes to another structure in HSE06. In 2, the form leaves a lasting rearrangement of the film.", "r²SCAN": 0.08, "LAK": 0.08, "HSE06": 0.08}], "agreement": {"margin": 0.13, "all methods": {"on_each_member's_sign": {"agree": 0, "disagree": 0, "too_close_to_tell": 2}, "on_each_pair's_order": {"agree": 0, "disagree": 0, "too_close_to_tell": 1}}, "LAK against r²SCAN": {"on_each_member's_sign": {"agree": 0, "disagree": 0, "too_close_to_tell": 2}, "on_each_pair's_order": {"agree": 0, "disagree": 0, "too_close_to_tell": 1}, "mean_difference": 0.0, "mean_absolute_difference_as_percent_of_the_mean_size": null, "mean_absolute_difference_in_changes_between_members_as_percent_of_their_mean_size": null}, "HSE06 against r²SCAN": {"on_each_member's_sign": {"agree": 0, "disagree": 0, "too_close_to_tell": 2}, "on_each_pair's_order": {"agree": 0, "disagree": 0, "too_close_to_tell": 1}, "mean_difference": 0.005, "mean_absolute_difference_as_percent_of_the_mean_size": null, "mean_absolute_difference_in_changes_between_members_as_percent_of_their_mean_size": null}}}, {"quantity": "the mean over a film of the O 1s shift of the most changed O within 4 Å at charge −1 (with two electrons trapped on metals), with the hole, in eV", "methods_and_checks": ["Plane-wave PAW DFT in VASP 6.6.1, with the potentials In_d, Ga_d_GW, Zn, O and H, at 450 eV, in a periodic amorphous cell of about 72 metal atoms, made self-consistent at the one k-point (¼, ¼, ¼). Each run begins with a rough one in PBEsol, which in a charged cell gives a BRMIX warning, as it starts from neutral atoms. Every run is a single point at a structure that r²SCAN relaxed in our DFT code, in a cell that a learned potential had quenched. A defect's structure is a minimum from a search about one site. It needn't be the lowest there, nor its charge the stable one. The cell has one defect for about 100 O, and a uniform background cancels any charge. Its O are matched to the perfect film's by the least movement, which also names any vacant site, and a distance from the defect is from the nearest of that site and its H. r²SCAN and LAK are meta-GGAs, and HSE06 is a screened hybrid. A shift is a core electron's binding energy, as XPS sees it, less its element's mean in the perfect cell. An initial-state shift has no hole, and is that of the depth of r²SCAN's 1s level, for the metals too. A shift with the hole comes from the cost in total energy of taking an electron from one atom's O 1s, In 3d, Ga 2p or Zn 2p shell and out of the cell, while the valence electrons relax, without spin, and the atoms and the other core electrons are held. That cost less the 1s level's depth is set against its mean over eight O, or two atoms of that metal, drawn at random from the perfect cell, and the difference is added to the initial-state shift. A defect's cell is aligned with the perfect one on the levels of the half of the atoms that lie furthest from the defect. The atoms described are any hydroxyl's O, the nearest metal to any H on metal and, where electrons are trapped, the nearby metal or pair of metals whose spheres gain most s electrons in r²SCAN. Beside an H, those must also match the metals that hold the electrons in our DFT code. If that leaves no O or no metal, the most changed one is added, which is that within 4 Å whose 1s level the defect moves most, up or down. In, Ga and Zn count as bonded to O within 2.65, 2.35 and 2.5 Å, and to H within 2.45, 2.2 and 2.25, and H to O within 1.3. An initial-state shift can have the wrong sign beside a defect: in our first 450 or so defects, r²SCAN's hole added 0.4 to 1.0 eV at a hydroxyl, and took 0.3 to 1.0 eV from a metal with trapped electrons, 0.2 ± 0.1 from a hydride's metal and 0.1 ± 0.2 from an O beside a vacancy. Beside a charged defect that was alone, with no free carriers, the shifts would be roughly 0.2 eV higher for each positive charge and lower for each negative one, which can be 100% of them, and that isn't added. The few drawn atoms leave the zero of the shifts with a hole unsure by about 0.04 eV, or 8% of a shift of 0.5 eV. In five defects' cells, a cutoff of 600 eV or four k-points moved r²SCAN's shifts by at most 0.01 eV, or 2% of their mean size. Between gases, such shifts were within about 5% of those of PySCF with all electrons, though each metal had only two or three gases. No larger cell was tried, and no second code has repeated a film. Against hydroxyls' measured O 1s shifts in eight crystalline hydroxides and oxyhydroxides, r²SCAN's were 14% (0.16 eV) off on average, mostly too small, which passes our bar of 25%. LAK's and HSE06's were 12% off. In amorphous InGaZnO₄, ZnGa₂O₄ and ZnAl₂O₄, seven separations of O 1s from a metal's line, less the same in that metal's own oxide, were 92% (0.23 eV) off in r²SCAN, which misses that bar, though the sources themselves scatter by 0.1 to 0.3 eV. The shifts of metal–metal bonds in GaSe and InSe had the right sign and were 33% too small, but are too few for a test. No shift at a vacancy or a hydride was checked. Sites with no such form, which can be most of them, give no value. Two sites that lead to one form count once, and a quantity is over those that have it in all its methods. The methods share their atoms, so they can agree on a difference that is only the sample's scatter."], "members": [{"member": "In:Ga:Zn = 2:1:3, cooled at 10 K/ps", "note": "Over 25 values, with a standard error of about 0.09. In 7, the form leaves a lasting rearrangement of the film. In 11, the form lies over another that a wider search found at its site. In 25, the form is of a sort that in HSE06 is almost never as stable as charge +1, except in Ga-rich films with no In. In 19, the form is shallow in r²SCAN, and may ionise in a larger cell. In 3, the form relaxes to another structure in HSE06.", "r²SCAN": -0.33, "LAK": -0.34, "HSE06": -0.35}, {"member": "In:Ga:Zn = 5:1:3, cooled at 10 K/ps", "note": "Over 18 values, with a standard error of about 0.10. In 15, the form is shallow in r²SCAN, and may ionise in a larger cell. In 13, the form lies over another that a wider search found at its site. In 18, the form is of a sort that in HSE06 is almost never as stable as charge +1, except in Ga-rich films with no In.", "r²SCAN": -0.52, "LAK": -0.55, "HSE06": -0.56}], "agreement": {"margin": 0.14, "all methods": {"on_each_member's_sign": {"agree": 2, "disagree": 0}, "on_each_pair's_order": {"agree": 1, "disagree": 0}}, "LAK against r²SCAN": {"on_each_member's_sign": {"agree": 2, "disagree": 0}, "on_each_pair's_order": {"agree": 1, "disagree": 0}, "mean_difference": -0.02, "mean_absolute_difference_as_percent_of_the_mean_size": 4.7, "mean_absolute_difference_in_changes_between_members_as_percent_of_their_mean_size": 10.5}, "HSE06 against r²SCAN": {"on_each_member's_sign": {"agree": 2, "disagree": 0}, "on_each_pair's_order": {"agree": 1, "disagree": 0}, "mean_difference": -0.03, "mean_absolute_difference_as_percent_of_the_mean_size": 7.1, "mean_absolute_difference_in_changes_between_members_as_percent_of_their_mean_size": 10.5}}}, {"quantity": "the mean over a film of the Zn 2p shift of the nearest metal to an H on metal at charge +1, with the hole, in eV", "methods_and_checks": ["Plane-wave PAW DFT in VASP 6.6.1, with the potentials In_d, Ga_d_GW, Zn, O and H, at 450 eV, in a periodic amorphous cell of about 72 metal atoms, made self-consistent at the one k-point (¼, ¼, ¼). Each run begins with a rough one in PBEsol, which in a charged cell gives a BRMIX warning, as it starts from neutral atoms. Every run is a single point at a structure that r²SCAN relaxed in our DFT code, in a cell that a learned potential had quenched. A defect's structure is a minimum from a search about one site. It needn't be the lowest there, nor its charge the stable one. The cell has one defect for about 100 O, and a uniform background cancels any charge. Its O are matched to the perfect film's by the least movement, which also names any vacant site, and a distance from the defect is from the nearest of that site and its H. r²SCAN and LAK are meta-GGAs, and HSE06 is a screened hybrid. A shift is a core electron's binding energy, as XPS sees it, less its element's mean in the perfect cell. An initial-state shift has no hole, and is that of the depth of r²SCAN's 1s level, for the metals too. A shift with the hole comes from the cost in total energy of taking an electron from one atom's O 1s, In 3d, Ga 2p or Zn 2p shell and out of the cell, while the valence electrons relax, without spin, and the atoms and the other core electrons are held. That cost less the 1s level's depth is set against its mean over eight O, or two atoms of that metal, drawn at random from the perfect cell, and the difference is added to the initial-state shift. A defect's cell is aligned with the perfect one on the levels of the half of the atoms that lie furthest from the defect. The atoms described are any hydroxyl's O, the nearest metal to any H on metal and, where electrons are trapped, the nearby metal or pair of metals whose spheres gain most s electrons in r²SCAN. Beside an H, those must also match the metals that hold the electrons in our DFT code. If that leaves no O or no metal, the most changed one is added, which is that within 4 Å whose 1s level the defect moves most, up or down. In, Ga and Zn count as bonded to O within 2.65, 2.35 and 2.5 Å, and to H within 2.45, 2.2 and 2.25, and H to O within 1.3. An initial-state shift can have the wrong sign beside a defect: in our first 450 or so defects, r²SCAN's hole added 0.4 to 1.0 eV at a hydroxyl, and took 0.3 to 1.0 eV from a metal with trapped electrons, 0.2 ± 0.1 from a hydride's metal and 0.1 ± 0.2 from an O beside a vacancy. Beside a charged defect that was alone, with no free carriers, the shifts would be roughly 0.2 eV higher for each positive charge and lower for each negative one, which can be 100% of them, and that isn't added. The few drawn atoms leave the zero of the shifts with a hole unsure by about 0.04 eV, or 8% of a shift of 0.5 eV. In five defects' cells, a cutoff of 600 eV or four k-points moved r²SCAN's shifts by at most 0.01 eV, or 2% of their mean size. Between gases, such shifts were within about 5% of those of PySCF with all electrons, though each metal had only two or three gases. No larger cell was tried, and no second code has repeated a film. Against hydroxyls' measured O 1s shifts in eight crystalline hydroxides and oxyhydroxides, r²SCAN's were 14% (0.16 eV) off on average, mostly too small, which passes our bar of 25%. LAK's and HSE06's were 12% off. In amorphous InGaZnO₄, ZnGa₂O₄ and ZnAl₂O₄, seven separations of O 1s from a metal's line, less the same in that metal's own oxide, were 92% (0.23 eV) off in r²SCAN, which misses that bar, though the sources themselves scatter by 0.1 to 0.3 eV. The shifts of metal–metal bonds in GaSe and InSe had the right sign and were 33% too small, but are too few for a test. No shift at a vacancy or a hydride was checked. Sites with no such form, which can be most of them, give no value. Two sites that lead to one form count once, and a quantity is over those that have it in all its methods. The methods share their atoms, so they can agree on a difference that is only the sample's scatter."], "members": [{"member": "In:Ga:Zn = 2:1:3, cooled at 10 K/ps", "note": "Over 10 values, with a standard error of about 0.08. In 1, the form leaves a lasting rearrangement of the film.", "r²SCAN": 0.32, "LAK": 0.29, "HSE06": 0.32}, {"member": "In:Ga:Zn = 5:1:3, cooled at 10 K/ps", "note": "Over 6 values, with a standard error of about 0.08. In 1, the form leaves a lasting rearrangement of the film.", "r²SCAN": 0.55, "LAK": 0.55, "HSE06": 0.56}], "agreement": {"margin": 0.12, "all methods": {"on_each_member's_sign": {"agree": 2, "disagree": 0}, "on_each_pair's_order": {"agree": 1, "disagree": 0}}, "LAK against r²SCAN": {"on_each_member's_sign": {"agree": 2, "disagree": 0}, "on_each_pair's_order": {"agree": 1, "disagree": 0}, "mean_difference": -0.015, "mean_absolute_difference_as_percent_of_the_mean_size": 3.4, "mean_absolute_difference_in_changes_between_members_as_percent_of_their_mean_size": 13.0}, "HSE06 against r²SCAN": {"on_each_member's_sign": {"agree": 2, "disagree": 0}, "on_each_pair's_order": {"agree": 1, "disagree": 0}, "mean_difference": 0.005, "mean_absolute_difference_as_percent_of_the_mean_size": 1.1, "mean_absolute_difference_in_changes_between_members_as_percent_of_their_mean_size": 4.3}}}, {"quantity": "the mean over a film of the Zn 2p shift of the nearest metal to an H on metal at charge −1 (with two electrons trapped on metals), with the hole, in eV", "methods_and_checks": ["Plane-wave PAW DFT in VASP 6.6.1, with the potentials In_d, Ga_d_GW, Zn, O and H, at 450 eV, in a periodic amorphous cell of about 72 metal atoms, made self-consistent at the one k-point (¼, ¼, ¼). Each run begins with a rough one in PBEsol, which in a charged cell gives a BRMIX warning, as it starts from neutral atoms. Every run is a single point at a structure that r²SCAN relaxed in our DFT code, in a cell that a learned potential had quenched. A defect's structure is a minimum from a search about one site. It needn't be the lowest there, nor its charge the stable one. The cell has one defect for about 100 O, and a uniform background cancels any charge. Its O are matched to the perfect film's by the least movement, which also names any vacant site, and a distance from the defect is from the nearest of that site and its H. r²SCAN and LAK are meta-GGAs, and HSE06 is a screened hybrid. A shift is a core electron's binding energy, as XPS sees it, less its element's mean in the perfect cell. An initial-state shift has no hole, and is that of the depth of r²SCAN's 1s level, for the metals too. A shift with the hole comes from the cost in total energy of taking an electron from one atom's O 1s, In 3d, Ga 2p or Zn 2p shell and out of the cell, while the valence electrons relax, without spin, and the atoms and the other core electrons are held. That cost less the 1s level's depth is set against its mean over eight O, or two atoms of that metal, drawn at random from the perfect cell, and the difference is added to the initial-state shift. A defect's cell is aligned with the perfect one on the levels of the half of the atoms that lie furthest from the defect. The atoms described are any hydroxyl's O, the nearest metal to any H on metal and, where electrons are trapped, the nearby metal or pair of metals whose spheres gain most s electrons in r²SCAN. Beside an H, those must also match the metals that hold the electrons in our DFT code. If that leaves no O or no metal, the most changed one is added, which is that within 4 Å whose 1s level the defect moves most, up or down. In, Ga and Zn count as bonded to O within 2.65, 2.35 and 2.5 Å, and to H within 2.45, 2.2 and 2.25, and H to O within 1.3. An initial-state shift can have the wrong sign beside a defect: in our first 450 or so defects, r²SCAN's hole added 0.4 to 1.0 eV at a hydroxyl, and took 0.3 to 1.0 eV from a metal with trapped electrons, 0.2 ± 0.1 from a hydride's metal and 0.1 ± 0.2 from an O beside a vacancy. Beside a charged defect that was alone, with no free carriers, the shifts would be roughly 0.2 eV higher for each positive charge and lower for each negative one, which can be 100% of them, and that isn't added. The few drawn atoms leave the zero of the shifts with a hole unsure by about 0.04 eV, or 8% of a shift of 0.5 eV. In five defects' cells, a cutoff of 600 eV or four k-points moved r²SCAN's shifts by at most 0.01 eV, or 2% of their mean size. Between gases, such shifts were within about 5% of those of PySCF with all electrons, though each metal had only two or three gases. No larger cell was tried, and no second code has repeated a film. Against hydroxyls' measured O 1s shifts in eight crystalline hydroxides and oxyhydroxides, r²SCAN's were 14% (0.16 eV) off on average, mostly too small, which passes our bar of 25%. LAK's and HSE06's were 12% off. In amorphous InGaZnO₄, ZnGa₂O₄ and ZnAl₂O₄, seven separations of O 1s from a metal's line, less the same in that metal's own oxide, were 92% (0.23 eV) off in r²SCAN, which misses that bar, though the sources themselves scatter by 0.1 to 0.3 eV. The shifts of metal–metal bonds in GaSe and InSe had the right sign and were 33% too small, but are too few for a test. No shift at a vacancy or a hydride was checked. Sites with no such form, which can be most of them, give no value. Two sites that lead to one form count once, and a quantity is over those that have it in all its methods. The methods share their atoms, so they can agree on a difference that is only the sample's scatter."], "members": [{"member": "In:Ga:Zn = 2:1:3, cooled at 10 K/ps", "note": "Over 12 values, with a standard error of about 0.09. In 3, the form leaves a lasting rearrangement of the film. In 5, the form lies over another that a wider search found at its site. In 12, the form is of a sort that in HSE06 is almost never as stable as charge +1, except in Ga-rich films with no In. In 9, the form is shallow in r²SCAN, and may ionise in a larger cell. In 1, the form relaxes to another structure in HSE06.", "r²SCAN": 0.17, "LAK": 0.13, "HSE06": 0.14}, {"member": "In:Ga:Zn = 5:1:3, cooled at 10 K/ps", "note": "Over 10 values, with a standard error of about 0.13. In 8, the form is shallow in r²SCAN, and may ionise in a larger cell. In 8, the form lies over another that a wider search found at its site. In 10, the form is of a sort that in HSE06 is almost never as stable as charge +1, except in Ga-rich films with no In.", "r²SCAN": -0.12, "LAK": -0.17, "HSE06": -0.15}], "agreement": {"margin": 0.18, "all methods": {"on_each_member's_sign": {"agree": 0, "disagree": 0, "too_close_to_tell": 2}, "on_each_pair's_order": {"agree": 1, "disagree": 0}}, "LAK against r²SCAN": {"on_each_member's_sign": {"agree": 0, "disagree": 0, "too_close_to_tell": 2}, "on_each_pair's_order": {"agree": 1, "disagree": 0}, "mean_difference": -0.045, "mean_absolute_difference_as_percent_of_the_mean_size": null, "mean_absolute_difference_in_changes_between_members_as_percent_of_their_mean_size": 3.4}, "HSE06 against r²SCAN": {"on_each_member's_sign": {"agree": 0, "disagree": 0, "too_close_to_tell": 2}, "on_each_pair's_order": {"agree": 1, "disagree": 0}, "mean_difference": -0.03, "mean_absolute_difference_as_percent_of_the_mean_size": null, "mean_absolute_difference_in_changes_between_members_as_percent_of_their_mean_size": 0.0}}}, {"quantity": "the mean over a film of the change from the perfect film in the mean initial-state shift of the O within 4 Å of the defect at charge +1, in eV", "methods_and_checks": ["Plane-wave PAW DFT in VASP 6.6.1, with the potentials In_d, Ga_d_GW, Zn, O and H, at 450 eV, in a periodic amorphous cell of about 72 metal atoms, made self-consistent at the one k-point (¼, ¼, ¼). Each run begins with a rough one in PBEsol, which in a charged cell gives a BRMIX warning, as it starts from neutral atoms. Every run is a single point at a structure that r²SCAN relaxed in our DFT code, in a cell that a learned potential had quenched. A defect's structure is a minimum from a search about one site. It needn't be the lowest there, nor its charge the stable one. The cell has one defect for about 100 O, and a uniform background cancels any charge. Its O are matched to the perfect film's by the least movement, which also names any vacant site, and a distance from the defect is from the nearest of that site and its H. r²SCAN and LAK are meta-GGAs, and HSE06 is a screened hybrid. A shift is a core electron's binding energy, as XPS sees it, less its element's mean in the perfect cell. An initial-state shift has no hole, and is that of the depth of r²SCAN's 1s level, for the metals too. A shift with the hole comes from the cost in total energy of taking an electron from one atom's O 1s, In 3d, Ga 2p or Zn 2p shell and out of the cell, while the valence electrons relax, without spin, and the atoms and the other core electrons are held. That cost less the 1s level's depth is set against its mean over eight O, or two atoms of that metal, drawn at random from the perfect cell, and the difference is added to the initial-state shift. A defect's cell is aligned with the perfect one on the levels of the half of the atoms that lie furthest from the defect. The atoms described are any hydroxyl's O, the nearest metal to any H on metal and, where electrons are trapped, the nearby metal or pair of metals whose spheres gain most s electrons in r²SCAN. Beside an H, those must also match the metals that hold the electrons in our DFT code. If that leaves no O or no metal, the most changed one is added, which is that within 4 Å whose 1s level the defect moves most, up or down. In, Ga and Zn count as bonded to O within 2.65, 2.35 and 2.5 Å, and to H within 2.45, 2.2 and 2.25, and H to O within 1.3. An initial-state shift can have the wrong sign beside a defect: in our first 450 or so defects, r²SCAN's hole added 0.4 to 1.0 eV at a hydroxyl, and took 0.3 to 1.0 eV from a metal with trapped electrons, 0.2 ± 0.1 from a hydride's metal and 0.1 ± 0.2 from an O beside a vacancy. Beside a charged defect that was alone, with no free carriers, the shifts would be roughly 0.2 eV higher for each positive charge and lower for each negative one, which can be 100% of them, and that isn't added. The few drawn atoms leave the zero of the shifts with a hole unsure by about 0.04 eV, or 8% of a shift of 0.5 eV. In five defects' cells, a cutoff of 600 eV or four k-points moved r²SCAN's shifts by at most 0.01 eV, or 2% of their mean size. Between gases, such shifts were within about 5% of those of PySCF with all electrons, though each metal had only two or three gases. No larger cell was tried, and no second code has repeated a film. Against hydroxyls' measured O 1s shifts in eight crystalline hydroxides and oxyhydroxides, r²SCAN's were 14% (0.16 eV) off on average, mostly too small, which passes our bar of 25%. LAK's and HSE06's were 12% off. In amorphous InGaZnO₄, ZnGa₂O₄ and ZnAl₂O₄, seven separations of O 1s from a metal's line, less the same in that metal's own oxide, were 92% (0.23 eV) off in r²SCAN, which misses that bar, though the sources themselves scatter by 0.1 to 0.3 eV. The shifts of metal–metal bonds in GaSe and InSe had the right sign and were 33% too small, but are too few for a test. No shift at a vacancy or a hydride was checked. Sites with no such form, which can be most of them, give no value. Two sites that lead to one form count once, and a quantity is over those that have it in all its methods. The methods share their atoms, so they can agree on a difference that is only the sample's scatter."], "members": [{"member": "In:Ga:Zn = 2:1:3, cooled at 10 K/ps", "note": "Over 21 values, with a standard error of about 0.02. In 2, the form leaves a lasting rearrangement of the film.", "r²SCAN": 0.12}, {"member": "In:Ga:Zn = 5:1:3, cooled at 10 K/ps", "note": "Over 18 values, with a standard error of about 0.02. In 2, the form relaxes to another structure in HSE06. In 2, the form leaves a lasting rearrangement of the film.", "r²SCAN": 0.07}]}, {"quantity": "the mean over a film of the change from the perfect film in the mean initial-state shift of the O within 4 Å of the defect at charge −1 (with two electrons trapped on metals), in eV", "methods_and_checks": ["Plane-wave PAW DFT in VASP 6.6.1, with the potentials In_d, Ga_d_GW, Zn, O and H, at 450 eV, in a periodic amorphous cell of about 72 metal atoms, made self-consistent at the one k-point (¼, ¼, ¼). Each run begins with a rough one in PBEsol, which in a charged cell gives a BRMIX warning, as it starts from neutral atoms. Every run is a single point at a structure that r²SCAN relaxed in our DFT code, in a cell that a learned potential had quenched. A defect's structure is a minimum from a search about one site. It needn't be the lowest there, nor its charge the stable one. The cell has one defect for about 100 O, and a uniform background cancels any charge. Its O are matched to the perfect film's by the least movement, which also names any vacant site, and a distance from the defect is from the nearest of that site and its H. r²SCAN and LAK are meta-GGAs, and HSE06 is a screened hybrid. A shift is a core electron's binding energy, as XPS sees it, less its element's mean in the perfect cell. An initial-state shift has no hole, and is that of the depth of r²SCAN's 1s level, for the metals too. A shift with the hole comes from the cost in total energy of taking an electron from one atom's O 1s, In 3d, Ga 2p or Zn 2p shell and out of the cell, while the valence electrons relax, without spin, and the atoms and the other core electrons are held. That cost less the 1s level's depth is set against its mean over eight O, or two atoms of that metal, drawn at random from the perfect cell, and the difference is added to the initial-state shift. A defect's cell is aligned with the perfect one on the levels of the half of the atoms that lie furthest from the defect. The atoms described are any hydroxyl's O, the nearest metal to any H on metal and, where electrons are trapped, the nearby metal or pair of metals whose spheres gain most s electrons in r²SCAN. Beside an H, those must also match the metals that hold the electrons in our DFT code. If that leaves no O or no metal, the most changed one is added, which is that within 4 Å whose 1s level the defect moves most, up or down. In, Ga and Zn count as bonded to O within 2.65, 2.35 and 2.5 Å, and to H within 2.45, 2.2 and 2.25, and H to O within 1.3. An initial-state shift can have the wrong sign beside a defect: in our first 450 or so defects, r²SCAN's hole added 0.4 to 1.0 eV at a hydroxyl, and took 0.3 to 1.0 eV from a metal with trapped electrons, 0.2 ± 0.1 from a hydride's metal and 0.1 ± 0.2 from an O beside a vacancy. Beside a charged defect that was alone, with no free carriers, the shifts would be roughly 0.2 eV higher for each positive charge and lower for each negative one, which can be 100% of them, and that isn't added. The few drawn atoms leave the zero of the shifts with a hole unsure by about 0.04 eV, or 8% of a shift of 0.5 eV. In five defects' cells, a cutoff of 600 eV or four k-points moved r²SCAN's shifts by at most 0.01 eV, or 2% of their mean size. Between gases, such shifts were within about 5% of those of PySCF with all electrons, though each metal had only two or three gases. No larger cell was tried, and no second code has repeated a film. Against hydroxyls' measured O 1s shifts in eight crystalline hydroxides and oxyhydroxides, r²SCAN's were 14% (0.16 eV) off on average, mostly too small, which passes our bar of 25%. LAK's and HSE06's were 12% off. In amorphous InGaZnO₄, ZnGa₂O₄ and ZnAl₂O₄, seven separations of O 1s from a metal's line, less the same in that metal's own oxide, were 92% (0.23 eV) off in r²SCAN, which misses that bar, though the sources themselves scatter by 0.1 to 0.3 eV. The shifts of metal–metal bonds in GaSe and InSe had the right sign and were 33% too small, but are too few for a test. No shift at a vacancy or a hydride was checked. Sites with no such form, which can be most of them, give no value. Two sites that lead to one form count once, and a quantity is over those that have it in all its methods. The methods share their atoms, so they can agree on a difference that is only the sample's scatter."], "members": [{"member": "In:Ga:Zn = 2:1:3, cooled at 10 K/ps", "note": "Over 25 values, with a standard error of about 0.01. In 7, the form leaves a lasting rearrangement of the film. In 11, the form lies over another that a wider search found at its site. In 25, the form is of a sort that in HSE06 is almost never as stable as charge +1, except in Ga-rich films with no In. In 19, the form is shallow in r²SCAN, and may ionise in a larger cell. In 3, the form relaxes to another structure in HSE06.", "r²SCAN": -0.05}, {"member": "In:Ga:Zn = 5:1:3, cooled at 10 K/ps", "note": "Over 18 values, with a standard error of about 0.02. In 15, the form is shallow in r²SCAN, and may ionise in a larger cell. In 13, the form lies over another that a wider search found at its site. In 18, the form is of a sort that in HSE06 is almost never as stable as charge +1, except in Ga-rich films with no In.", "r²SCAN": -0.1}]}, {"quantity": "the mean over a film of the change from the perfect film in the number of the cell's O with an initial-state shift of over +0.8 eV at charge +1", "methods_and_checks": ["Plane-wave PAW DFT in VASP 6.6.1, with the potentials In_d, Ga_d_GW, Zn, O and H, at 450 eV, in a periodic amorphous cell of about 72 metal atoms, made self-consistent at the one k-point (¼, ¼, ¼). Each run begins with a rough one in PBEsol, which in a charged cell gives a BRMIX warning, as it starts from neutral atoms. Every run is a single point at a structure that r²SCAN relaxed in our DFT code, in a cell that a learned potential had quenched. A defect's structure is a minimum from a search about one site. It needn't be the lowest there, nor its charge the stable one. The cell has one defect for about 100 O, and a uniform background cancels any charge. Its O are matched to the perfect film's by the least movement, which also names any vacant site, and a distance from the defect is from the nearest of that site and its H. r²SCAN and LAK are meta-GGAs, and HSE06 is a screened hybrid. A shift is a core electron's binding energy, as XPS sees it, less its element's mean in the perfect cell. An initial-state shift has no hole, and is that of the depth of r²SCAN's 1s level, for the metals too. A shift with the hole comes from the cost in total energy of taking an electron from one atom's O 1s, In 3d, Ga 2p or Zn 2p shell and out of the cell, while the valence electrons relax, without spin, and the atoms and the other core electrons are held. That cost less the 1s level's depth is set against its mean over eight O, or two atoms of that metal, drawn at random from the perfect cell, and the difference is added to the initial-state shift. A defect's cell is aligned with the perfect one on the levels of the half of the atoms that lie furthest from the defect. The atoms described are any hydroxyl's O, the nearest metal to any H on metal and, where electrons are trapped, the nearby metal or pair of metals whose spheres gain most s electrons in r²SCAN. Beside an H, those must also match the metals that hold the electrons in our DFT code. If that leaves no O or no metal, the most changed one is added, which is that within 4 Å whose 1s level the defect moves most, up or down. In, Ga and Zn count as bonded to O within 2.65, 2.35 and 2.5 Å, and to H within 2.45, 2.2 and 2.25, and H to O within 1.3. An initial-state shift can have the wrong sign beside a defect: in our first 450 or so defects, r²SCAN's hole added 0.4 to 1.0 eV at a hydroxyl, and took 0.3 to 1.0 eV from a metal with trapped electrons, 0.2 ± 0.1 from a hydride's metal and 0.1 ± 0.2 from an O beside a vacancy. Beside a charged defect that was alone, with no free carriers, the shifts would be roughly 0.2 eV higher for each positive charge and lower for each negative one, which can be 100% of them, and that isn't added. The few drawn atoms leave the zero of the shifts with a hole unsure by about 0.04 eV, or 8% of a shift of 0.5 eV. In five defects' cells, a cutoff of 600 eV or four k-points moved r²SCAN's shifts by at most 0.01 eV, or 2% of their mean size. Between gases, such shifts were within about 5% of those of PySCF with all electrons, though each metal had only two or three gases. No larger cell was tried, and no second code has repeated a film. Against hydroxyls' measured O 1s shifts in eight crystalline hydroxides and oxyhydroxides, r²SCAN's were 14% (0.16 eV) off on average, mostly too small, which passes our bar of 25%. LAK's and HSE06's were 12% off. In amorphous InGaZnO₄, ZnGa₂O₄ and ZnAl₂O₄, seven separations of O 1s from a metal's line, less the same in that metal's own oxide, were 92% (0.23 eV) off in r²SCAN, which misses that bar, though the sources themselves scatter by 0.1 to 0.3 eV. The shifts of metal–metal bonds in GaSe and InSe had the right sign and were 33% too small, but are too few for a test. No shift at a vacancy or a hydride was checked. Sites with no such form, which can be most of them, give no value. Two sites that lead to one form count once, and a quantity is over those that have it in all its methods. The methods share their atoms, so they can agree on a difference that is only the sample's scatter."], "members": [{"member": "In:Ga:Zn = 2:1:3, cooled at 10 K/ps", "note": "Over 21 values, with a standard error of about 0.22. In 2, the form leaves a lasting rearrangement of the film.", "r²SCAN": 0.52}, {"member": "In:Ga:Zn = 5:1:3, cooled at 10 K/ps", "note": "Over 18 values, with a standard error of about 0.17. In 2, the form relaxes to another structure in HSE06. In 2, the form leaves a lasting rearrangement of the film.", "r²SCAN": 0.22}]}, {"quantity": "the mean over a film of the change from the perfect film in the number of the cell's O with an initial-state shift of over +0.8 eV at charge −1 (with two electrons trapped on metals)", "methods_and_checks": ["Plane-wave PAW DFT in VASP 6.6.1, with the potentials In_d, Ga_d_GW, Zn, O and H, at 450 eV, in a periodic amorphous cell of about 72 metal atoms, made self-consistent at the one k-point (¼, ¼, ¼). Each run begins with a rough one in PBEsol, which in a charged cell gives a BRMIX warning, as it starts from neutral atoms. Every run is a single point at a structure that r²SCAN relaxed in our DFT code, in a cell that a learned potential had quenched. A defect's structure is a minimum from a search about one site. It needn't be the lowest there, nor its charge the stable one. The cell has one defect for about 100 O, and a uniform background cancels any charge. Its O are matched to the perfect film's by the least movement, which also names any vacant site, and a distance from the defect is from the nearest of that site and its H. r²SCAN and LAK are meta-GGAs, and HSE06 is a screened hybrid. A shift is a core electron's binding energy, as XPS sees it, less its element's mean in the perfect cell. An initial-state shift has no hole, and is that of the depth of r²SCAN's 1s level, for the metals too. A shift with the hole comes from the cost in total energy of taking an electron from one atom's O 1s, In 3d, Ga 2p or Zn 2p shell and out of the cell, while the valence electrons relax, without spin, and the atoms and the other core electrons are held. That cost less the 1s level's depth is set against its mean over eight O, or two atoms of that metal, drawn at random from the perfect cell, and the difference is added to the initial-state shift. A defect's cell is aligned with the perfect one on the levels of the half of the atoms that lie furthest from the defect. The atoms described are any hydroxyl's O, the nearest metal to any H on metal and, where electrons are trapped, the nearby metal or pair of metals whose spheres gain most s electrons in r²SCAN. Beside an H, those must also match the metals that hold the electrons in our DFT code. If that leaves no O or no metal, the most changed one is added, which is that within 4 Å whose 1s level the defect moves most, up or down. In, Ga and Zn count as bonded to O within 2.65, 2.35 and 2.5 Å, and to H within 2.45, 2.2 and 2.25, and H to O within 1.3. An initial-state shift can have the wrong sign beside a defect: in our first 450 or so defects, r²SCAN's hole added 0.4 to 1.0 eV at a hydroxyl, and took 0.3 to 1.0 eV from a metal with trapped electrons, 0.2 ± 0.1 from a hydride's metal and 0.1 ± 0.2 from an O beside a vacancy. Beside a charged defect that was alone, with no free carriers, the shifts would be roughly 0.2 eV higher for each positive charge and lower for each negative one, which can be 100% of them, and that isn't added. The few drawn atoms leave the zero of the shifts with a hole unsure by about 0.04 eV, or 8% of a shift of 0.5 eV. In five defects' cells, a cutoff of 600 eV or four k-points moved r²SCAN's shifts by at most 0.01 eV, or 2% of their mean size. Between gases, such shifts were within about 5% of those of PySCF with all electrons, though each metal had only two or three gases. No larger cell was tried, and no second code has repeated a film. Against hydroxyls' measured O 1s shifts in eight crystalline hydroxides and oxyhydroxides, r²SCAN's were 14% (0.16 eV) off on average, mostly too small, which passes our bar of 25%. LAK's and HSE06's were 12% off. In amorphous InGaZnO₄, ZnGa₂O₄ and ZnAl₂O₄, seven separations of O 1s from a metal's line, less the same in that metal's own oxide, were 92% (0.23 eV) off in r²SCAN, which misses that bar, though the sources themselves scatter by 0.1 to 0.3 eV. The shifts of metal–metal bonds in GaSe and InSe had the right sign and were 33% too small, but are too few for a test. No shift at a vacancy or a hydride was checked. Sites with no such form, which can be most of them, give no value. Two sites that lead to one form count once, and a quantity is over those that have it in all its methods. The methods share their atoms, so they can agree on a difference that is only the sample's scatter."], "members": [{"member": "In:Ga:Zn = 2:1:3, cooled at 10 K/ps", "note": "Over 25 values, with a standard error of about 0.11. In 7, the form leaves a lasting rearrangement of the film. In 11, the form lies over another that a wider search found at its site. In 25, the form is of a sort that in HSE06 is almost never as stable as charge +1, except in Ga-rich films with no In. In 19, the form is shallow in r²SCAN, and may ionise in a larger cell. In 3, the form relaxes to another structure in HSE06.", "r²SCAN": 0.04}, {"member": "In:Ga:Zn = 5:1:3, cooled at 10 K/ps", "note": "Over 18 values, with a standard error of about 0.11. In 15, the form is shallow in r²SCAN, and may ionise in a larger cell. In 13, the form lies over another that a wider search found at its site. In 18, the form is of a sort that in HSE06 is almost never as stable as charge +1, except in Ga-rich films with no In.", "r²SCAN": 0.11}]}]}